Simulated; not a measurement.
{"formula": "C12H16N2", "space_group": "P2_1/c", "property": "orbital make-up of the electronic states", "method": {"name": "r²SCAN+rVV10, with Löwdin's projections of the states", "program": "our DFT code", "known_error": "In our tests on 61 crystals, our DFT code and VASP agreed within 0.05 eV on a centre and 1 point on a share nine times in ten, but another choice of orbitals often changes a share by 10 to 60% of itself, and typically moves a centre by 0.1 eV, or by 0.3 for an early metal's d and 0.7 for a metal's p."}, "notes": ["Our DFT code projects the states on free atoms' orbitals, made orthogonal by Löwdin's method, and our own script averages over energy, so counts and shares are approximate.", "A shell's centre is the mean energy of the middle 80% of its filled states, over all its element's atoms, and its marks are the means around their 10% and 90% points. Its count includes its share of the bonds, so a formally empty shell has one too.", "What a shell has below the lowest energy that is counted, as in the 2s bands of N, O and F, is left out, so its count can be short.", "Energies are from the valence-band top, and states are counted down to −12 eV. A shell may have gaps between its marks, so its centre is a mean and needn't be a level. Weight in a distant band can pull a mark far out, and the centre too.", "The shares of the highest filled and the lowest empty state are means over any states that are degenerate with them. Those within 0.3 eV can differ, since a flatter band nearby can outweigh that state.", "The rest of the states lies in shells that aren't named, such as most elements' outer s, or in no orbital, as between the atoms.", "The remaining notes are on the crystal's structure and ground state.", "In a crystal of molecules, the gap in r²SCAN+rVV10 was typically 35 to 45% narrower than by G₀W₀ in our tests."], "values": {"filled_shells": {"C 2p": {"electrons_per_atom": 2.9, "centre_eV": -3.49, "lower_mark_eV": -8.2, "upper_mark_eV": -0.5}, "H 1s": {"electrons_per_atom": 0.8, "centre_eV": -4.61, "lower_mark_eV": -9.5, "upper_mark_eV": -1.7}, "N 2p": {"electrons_per_atom": 3.5, "centre_eV": -2.2, "lower_mark_eV": -3.5, "upper_mark_eV": -1.4}}, "shares_within_0.3_eV_of_the_valence_band_top_percent": {"C 2p": 89, "H 1s": 6, "N 2p": 3, "the rest": 1}, "shares_within_0.3_eV_of_the_conduction_band_bottom_percent": {"C 2p": 47, "N 2p": 40, "H 1s": 3, "the rest": 10}, "shares_of_the_highest_filled_state_percent": {"C 2p": 90, "H 1s": 6, "N 2p": 3, "the rest": 1}, "shares_of_the_lowest_empty_state_percent": {"C 2p": 47, "N 2p": 39, "H 1s": 3, "the rest": 11}}, "structure": {"cell": {"a": 7.09, "b": 8.14, "c": 10.563, "beta": 120.91}, "sites": [["C", "4e", 0.003, 0.079, 0.045], ["C", "4e", 0.1218, 0.0346, 0.2011], ["C", "4e", 0.1202, 0.2221, 0.0205], ["C", "4e", 0.2295, 0.6338, 0.4962], ["C", "4e", 0.22, 0.1417, 0.6317], ["C", "4e", 0.3649, 0.2437, 0.1078], ["H", "4e", 0.0369, 0.2595, 0.9055], ["H", "4e", 0.2188, 0.748, 0.4391], ["H", "4e", 0.2172, 0.1542, 0.7329], ["H", "4e", 0.1994, 0.0179, 0.5891], ["H", "4e", 0.3278, 0.6557, 0.6149], ["H", "4e", 0.3114, 0.5409, 0.4671], ["H", "4e", 0.4601, 0.1543, 0.1934], ["H", "4e", 0.4427, 0.2078, 0.5505], ["N", "4e", 0.2129, 0.0039, 0.3254]], "relaxed_in": "r²SCAN+rVV10", "starting_structure": "a measured one from the Crystallography Open Database"}, "ground_state": {"method": "r²SCAN+rVV10", "program": "our DFT code", "energy_above_hull_meV_per_atom": 220, "magnetic_order": "none"}, "notes_on_the_results": {"notes": ["The remaining notes are on the crystal's structure and ground state.", "Its volume ends 11% smaller than in the measured structure from which it began. The calculation leaves out thermal and zero-point expansion."]}, "run_times": {"this_property": ["Our DFT code, r²SCAN+rVV10 single point with density of states (60 atoms, 36 k-points, 336-point k-mesh for the density of states): 66 s on 16 vCPUs (AMD EPYC)."]}}